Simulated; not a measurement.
{"formula": "RbKGa2Cl8", "space_group": "R-3", "property": "spin–orbit splittings at the band edges", "method": {"name": "r²SCAN with spin–orbit coupling", "program": "dft", "known_error": "In our tests on 11 semiconductors with no atom heavier than tellurium, r²SCAN's split-off energies were typically 5% under the measured ones (in Carrier and Wei, arXiv:cond-mat/0403409), while its gaps are usually too narrow, and its spin splittings have had only one test against measurement (Sakano et al., arXiv:1205.3005)."}, "notes": ["The bands, and so the gap, were made self-consistent with spin–orbit coupling, with no atom moved.", "The crystal has an inversion, which with time reversal keeps every level twofold, so no band's spins are split.", "The remaining notes are on the crystal's structure and ground state.", "The gap of a halide in r²SCAN+rVV10 is typically 25 to 35% too narrow, by our tests."], "values": {"r²SCAN_gap_without_the_coupling_eV": 5.31, "r²SCAN_gap_with_the_coupling_eV": 5.28, "valence_top_at": "Γ", "conduction_bottom_at": "Γ", "valence_spin_splitting_meV": 0, "valence_spin_splitting_coefficient_α_eV_Å": 0, "conduction_spin_splitting_meV": 0, "conduction_spin_splitting_coefficient_α_eV_Å": 0}, "structure": {"cell": {"a": 6.631, "c": 27.327}, "sites": [["Rb", "3a", 0, 0, 0], ["K", "3b", 0, 0, 0.5], ["Ga", "6c", 0, 0, 0.2576], ["Cl", "6c", 0, 0, 0.3373], ["Cl", "18f", -0.0033, 0.391, 0.4355]], "relaxed_in": "r²SCAN+rVV10", "starting_structure": "a calculated one from the Alexandria database"}, "ground_state": {"method": "r²SCAN+rVV10", "program": "dft", "energy_above_hull_meV_per_atom": 6, "magnetic_order": "none"}, "notes_on_the_results": {"notes": ["Without the coupling, neither edge is a threefold level that lies clear of the other bands, so no split-off energy is given."]}, "run_times": {"this_property": ["r²SCAN single point (12 atoms, 32 k-points): 10 s on 4 vCPUs (Intel Xeon).", "r²SCAN single point (12 atoms, 196 k-points): 12 s on 16 vCPUs (Intel Xeon).", "r²SCAN single point with band energies (12 atoms, 32 k-points, bands at 50 k-points): 5 s on 16 vCPUs (Intel Xeon).", "r²SCAN single point with band energies (12 atoms, 32 k-points, bands at 3 k-points): 11 s on 4 vCPUs (Intel Xeon).", "r²SCAN+SOC single point with band energies (12 atoms, 32 k-points, with a search for the band edges over many further k-points): 12 s on 16 vCPUs (Intel Xeon).", "Together these used 9.1 vCPU-minutes."]}}